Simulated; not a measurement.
{"formula": "Mg3Al14O24", "space_group": "Cm", "property": "orbital make-up of the electronic states", "method": {"name": "r²SCAN, with Löwdin's projections of the states", "program": "our DFT code", "known_error": "In our tests on 61 crystals, our DFT code and VASP agreed within 0.05 eV on a centre and 1 point on a share nine times in ten, but another choice of orbitals often changes a share by 10 to 60% of itself, and typically moves a centre by 0.1 eV, or by 0.3 for an early metal's d and 0.7 for a metal's p."}, "notes": ["Our DFT code projects the states on free atoms' orbitals, made orthogonal by Löwdin's method, and our own script averages over energy, so counts and shares are approximate.", "A shell's centre is the mean energy of the middle 80% of its filled states, over all its element's atoms, and its marks are the means around their 10% and 90% points. Its count includes its share of the bonds, so a formally empty shell has one too.", "What a shell has below the lowest energy that is counted, as in the 2s bands of N, O and F, is left out, so its count can be short.", "Energies are from the valence-band top, and states are counted down to −12 eV. A shell may have gaps between its marks, so its centre is a mean and needn't be a level. Weight in a distant band can pull a mark far out, and the centre too.", "The shares of the highest filled and the lowest empty state are means over any states that are degenerate with them. Those within 0.3 eV can differ, since a flatter band nearby can outweigh that state.", "The remaining notes are on the crystal's structure and ground state.", "The gap in r²SCAN is typically 20 to 30% too narrow, by our tests."], "caution": "Some of these results are doubtful; see the notes after them.", "values": {"filled_shells": {"Al 3p": {"electrons_per_atom": 0.7, "centre_eV": -4.11, "lower_mark_eV": -5.9, "upper_mark_eV": -2.0}, "O 2p": {"electrons_per_atom": 5.2, "centre_eV": -2.99, "lower_mark_eV": -5.8, "upper_mark_eV": -1.0}}, "shares_within_0.3_eV_of_the_valence_band_top_percent": {"O 2p": 96, "Al 3p": 1, "the rest": 2}, "shares_within_0.3_eV_of_the_conduction_band_bottom_percent": {"Al 3p": 5, "O 2p": 3, "the rest": 92}, "shares_of_the_highest_filled_state_percent": {"O 2p": 97, "Al 3p": 1, "the rest": 2}, "shares_of_the_lowest_empty_state_percent": {"Al 3p": 2, "O 2p": 1, "the rest": 98}}, "structure": {"cell": {"a": 18.573, "b": 5.679, "c": 8.018, "beta": 114.62}, "sites": [["Mg", "2a", 0, 0, 0], ["Mg", "2a", 0.1724, 0, 0.4174], ["Mg", "2a", 0.5066, 0, 0.7549], ["Al", "2a", 0.0912, 0, 0.7106], ["Al", "2a", 0.3333, 0, 0.3383], ["Al", "2a", 0.4167, 0, 0.0467], ["Al", "2a", 0.588, 0, 0.2075], ["Al", "2a", 0.668, 0, 0.6719], ["Al", "2a", 0.752, 0, 0.3736], ["Al", "2a", 0.8395, 0, 0.0851], ["Al", "2a", 0.9195, 0, 0.5448], ["Al", "4b", 0.0039, 0.2481, 0.3804], ["Al", "4b", 0.1731, 0.2453, 0.0374], ["Al", "4b", 0.3337, 0.2419, 0.723], ["O", "2a", 0.0772, 0, 0.4618], ["O", "2a", 0.0963, 0, 0.9531], ["O", "2a", 0.2467, 0, 0.1357], ["O", "2a", 0.2668, 0, 0.6332], ["O", "2a", 0.4134, 0, 0.8077], ["O", "2a", 0.4235, 0, 0.299], ["O", "2a", 0.5816, 0, 0.4525], ["O", "2a", 0.5979, 0, 0.9872], ["O", "2a", 0.7517, 0, 0.1264], ["O", "2a", 0.7556, 0, 0.6236], ["O", "2a", 0.9064, 0, 0.7604], ["O", "2a", 0.9242, 0, 0.3048], ["O", "4b", 0.0005, 0.2215, 0.6081], ["O", "4b", 0.0051, 0.2799, 0.1509], ["O", "4b", 0.1614, 0.2519, 0.7936], ["O", "4b", 0.171, 0.2807, 0.2789], ["O", "4b", 0.3358, 0.2706, 0.4615], ["O", "4b", 0.3471, 0.2528, 0.9653]], "relaxed_in": "r²SCAN", "starting_structure": "a calculated one from the Materials Project"}, "ground_state": {"method": "r²SCAN", "program": "our DFT code", "energy_above_hull_meV_per_atom": 21, "magnetic_order": "none"}, "notes_on_the_results": {"notes": ["The rest of the states lies in shells that aren't named, such as most elements' outer s, or in no orbital, as between the atoms. At the conduction-band bottom it is so large that the named shells are a poor description. Most metals' empty p shells aren't projected on, so their neighbours' counts and shares take in part of that weight."]}, "run_times": {"this_property": ["Our DFT code, r²SCAN single point with density of states (41 atoms, 100 k-points, 968-point k-mesh for the density of states): 2.6 min on 16 vCPUs (AMD EPYC)."]}}